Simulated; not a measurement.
{"formula": "Ti2TeSe3", "space_group": "C2/m", "property": "band gap", "method": {"name": "HSE06, without phonons or spin–orbit coupling, but for the values that name the coupling", "program": "dft", "known_error": "In our tests HSE06 closed several narrow gaps, of up to 0.3 eV, and an optical one of 0.75 eV. A zero can also be false where the real crystal has a lower symmetry."}, "notes": ["The calculation keeps the crystal's symmetry, so it could miss a gap that needs orbitals or charges to order, or atoms to pair."], "structure": {"cell": {"a": 14.067, "b": 3.584, "c": 12.494, "beta": 116.06}, "sites": [["Ti", "4i", 0.2457, 0, 0.1202], ["Ti", "4i", 0.2537, 0, 0.6227], ["Te", "4i", 0.1101, 0, 0.7213], ["Se", "4i", 0.1315, 0, 0.2319], ["Se", "4i", 0.3695, 0, 0.017], ["Se", "4i", 0.3688, 0, 0.5157]], "relaxed_in": "r²SCAN+rVV10", "starting_structure": "a calculated one from the Alexandria database"}, "values": {"band_gap_eV": 0.0, "band_gap_with_spin_orbit_eV": 0.0}, "ground_state": {"method": "r²SCAN+rVV10", "program": "dft", "energy_above_hull_meV_per_atom": 5, "band_gap_eV": 0.0, "band_gap_with_spin_orbit_eV": 0.0, "magnetic_order": "none"}, "notes_on_the_results": {"notes": ["The valence and conduction bands overlap, by at least 0.38 eV.", "When HSE06 is made self-consistent with spin–orbit coupling, any gap is still under 0.05 eV."]}, "run_times": {"this_property": ["HSE06 single point with band energies (12 atoms, 54 k-points, bands at 9 k-points): 96 s on 16 vCPUs (Intel Xeon).", "HSE06 single point (12 atoms, 54 k-points): 18 s on 16 vCPUs (AMD EPYC).", "HSE06+SOC single point with band energies (12 atoms, 54 k-points, bands at 2 k-points): 11 min on 16 vCPUs (Intel Xeon).", "Together these used 3.5 vCPU-hours."]}}